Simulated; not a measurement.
{"formula": "La3Pd8Cu", "space_group": "R3m", "property": "plasma frequency and Fermi velocity", "method": {"name": "r²SCAN", "program": "The DFT code and BoltzTraP2 26.3.1", "known_error": "In our tests on 28 metals, its plasma frequencies missed the measured ones by 13% in the median and were mostly too high, most of all in the magnets Fe and FeSn, at 1.7 and 2.6 times the measured."}, "notes": ["BoltzTraP2 interpolated the bands from 290 irreducible k-points. The sums over the Fermi surface are at 300 K, without spin–orbit coupling. The plasma frequency is Drude's, unscreened. All electrons are taken to have one mean free path λ, which isn't calculated. Correlations that make electrons heavier are left out."], "structure": {"cell": {"a": 5.447, "c": 26.866}, "sites": [["La", "3a", 0, 0, 0], ["La", "3a", 0, 0, 0.1317], ["La", "3a", 0, 0, 0.5271], ["Pd", "3a", 0, 0, 0.3216], ["Pd", "3a", 0, 0, 0.8222], ["Pd", "9b", 0.167, 0.833, 0.405], ["Pd", "9b", 0.1682, 0.8318, 0.9055], ["Cu", "3a", 0, 0, 0.6545]], "relaxed_in": "r²SCAN", "starting_structure": "a calculated one from the Alexandria database"}, "values": {"plasma_frequency_eV": 1.97, "rms_fermi_velocity_1e5_m_per_s": 2.77, "resistivity_times_mean_free_path_1e-16_ohm_m2": 39.1, "lowest_plasma_frequency_eV": 1.67, "highest_plasma_frequency_eV": 2.1, "resistivity_times_mean_free_path_along_best_axis_1e-16_ohm_m2": 34.9, "resistivity_times_mean_free_path_along_worst_axis_1e-16_ohm_m2": 51.6}, "ground_state": {"method": "r²SCAN", "program": "dft", "energy_above_hull_meV_per_atom": 81, "magnetic_order": "none"}, "notes_on_the_results": {"notes": ["The plasma frequency is 2.10 eV in the ab plane and 1.67 along c, with a root mean square of 1.97. On their own k-mesh, these sums have 0.37 states per eV and atom at the Fermi level.", "The resistivity times λ is 34.9 × 10⁻¹⁶ Ω m² in the ab plane and 51.6 along c, with a harmonic mean of 39.1."]}, "run_times": {"this_property": ["r²SCAN single point with band energies (12 atoms, 196 k-points, bands at 48 k-points): 57 s on 4 vCPUs (Intel Xeon).", "r²SCAN single point with band energies, 4 runs (12 atoms, 196 k-points): from 22 s (bands at 98 k-points) to 68 s (bands at 320 k-points) on 16 vCPUs (Intel Xeon), summing to 3.4 min.", "BoltzTraP2, band interpolation and Boltzmann transport, 3 runs (12 atoms, 9 bands): from 3 s (48 irreducible k-points) to 4 s (290 irreducible k-points) on 4 vCPUs (AMD EPYC), summing to 10 s.", "Together these used 59 vCPU-minutes."]}}